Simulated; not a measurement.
{"formula": "ZrTa2Ru3", "space_group": "P4/mmm", "property": "orbital make-up of the electronic states", "method": {"name": "r²SCAN, with Löwdin's projections of the states", "program": "our DFT code", "known_error": "In our tests on 61 crystals, our DFT code and VASP agreed within 0.05 eV on a centre and 1 point on a share nine times in ten, but another choice of orbitals often changes a share by 10 to 60% of itself, and typically moves a centre by 0.1 eV, or by 0.3 for an early metal's d and 0.7 for a metal's p."}, "notes": ["Our DFT code projects the states on free atoms' orbitals, made orthogonal by Löwdin's method, and our own script averages over energy, so counts and shares are approximate.", "A shell's centre is the mean energy of the middle 80% of its filled states, over all its element's atoms, and its marks are the means around their 10% and 90% points. Its count includes its share of the bonds, so a formally empty shell has one too.", "Energies are from the Fermi level, and states are counted down to −12 eV, or −17 for Zr 4d and Ta 5d. A shell may have gaps between its marks, so its centre is a mean and needn't be a level. Weight in a distant band can pull a mark far out, and the centre too.", "Densities of states are of both spins, and are converged to about 5%, except beside narrow peaks and in dips. Those at the Fermi level are averaged over about 0.1 eV, so beside a steep edge they take in its tail.", "The rest of the states lies in shells that aren't named, such as most elements' outer s, or in no orbital, as between the atoms. Most metals' empty p shells aren't projected on, so their neighbours' counts and shares take in part of that weight.", "These states are calculated without spin–orbit coupling, which would split Ta 5d."], "caution": "The crystal's structure or ground state is in some doubt; see the notes after the results.", "structure": {"cell": {"a": 3.115, "c": 10.144}, "sites": [["Zr", "1a", 0, 0, 0], ["Ta", "2g", 0, 0, 0.3368], ["Ru", "1d", 0.5, 0.5, 0.5], ["Ru", "2h", 0.5, 0.5, 0.1914]], "relaxed_in": "r²SCAN", "starting_structure": "a calculated one from the Alexandria database"}, "values": {"filled_shells": {"Zr 4d": {"electrons_per_atom": 2.9, "centre_eV": -2.43, "lower_mark_eV": -4.6, "upper_mark_eV": -0.3}, "Ta 5d": {"electrons_per_atom": 3.7, "centre_eV": -3.75, "lower_mark_eV": -5.6, "upper_mark_eV": -1.3}, "Ru 4d": {"electrons_per_atom": 7.3, "centre_eV": -3.31, "lower_mark_eV": -5.2, "upper_mark_eV": -1.6}}, "states_at_the_fermi_level_per_eV_per_atom": 0.65, "mean_states_per_eV_per_atom_in_ranges_from_the_fermi_level": {"−1.5 to 0 eV": 0.42, "−0.3 to 0 eV": 0.54, "0 to 0.3 eV": 0.79, "0 to 1.5 eV": 1.16}, "shares_at_the_fermi_level_percent": {"Ru 4d": 33, "Zr 4d": 29, "Ta 5d": 26, "the rest": 12}, "states_at_the_fermi_level_per_eV_per_atom_of_its_element": {"Zr 4d": 1.15, "Ta 5d": 0.5, "Ru 4d": 0.43}}, "ground_state": {"method": "r²SCAN", "program": "our DFT code", "energy_above_hull_meV_per_atom": 46, "magnetic_order": "antiferromagnetic"}, "notes_on_the_results": {"notes": ["Within 1.5 eV of the Fermi level the density of states, per eV and atom and averaged over about 0.1 eV, is highest (1.41) at +0.50 eV. Within 1.5 eV of the Fermi level it is lowest (0.22) at −0.80 eV.", "The remaining notes are on the crystal's structure and ground state.", "Only some starts reach its moments, and DFT often gives such a metal moments that the real one lacks, so this one's may not be real."]}, "run_times": {"this_property": ["Our DFT code, r²SCAN single point with density of states (12 atoms, 363 k-points, 1,764-point k-mesh for the density of states, spin-polarised): 43 s on 16 vCPUs (AMD EPYC)."]}}